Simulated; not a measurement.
{"property": "the formation energy and dipole of a step, from a vicinal face", "crystal": "TiN, in the rock salt structure", "terrace": "(100)", "step": "the step along [011]", "vicinal_face": "(7 -1 1)", "PBEsol_sizes_ang": {"terraces' width": 10.42, "step's period": 2.98, "step's height": 2.11}, "series": ["The step along [011] on TiN(100), by the terraces' width", "The step along [011] between (100) terraces, on the (7 -1 1) faces of rock salt crystals, by the crystal"], "method": "Plane-wave PAW DFT in VASP 6.6.1, in r²SCAN+rVV10, PBEsol, RPBE and LDA, with the datasets N and Ti_pv (made for PBE), a cutoff of 500 eV and 0.3 eV of first-order Methfessel–Paxton smearing, from which the energies are extrapolated to none. In rVV10, b is 11.95. PBEsol relaxed the atoms, keeping their symmetry, until no force passed 0.009 eV/Å, with rough real-space projectors and 28 k-points in the whole zone. Each method's energy is a single point on that structure, stretched to the method's own bulk lattice, on 132 k-points in PBEsol and as dense a mesh in the others. Each slab's energy includes a small correction for the truncation of its Ewald sum. The runs have no spin. There is no spin–orbit, zero-point or thermal term. No reconstruction was tried, though some real faces and edges have one.", "definitions": "A vicinal face is a regular staircase of terraces and steps, each one layer high. The step's energy is the face's energy less that of its terraces, for each period or length of step, so it includes the steps' interaction at this spacing. The terraces' part is read from a straight line through the energies of relaxed flat slabs of 4 to 12 layers, whose single points have 1444 k-points, at as many Ti atoms for the area projected on the terrace. That fit, and the mean that gives the terrace's work function, weight the thicker slabs more. The edge can end at different rows of atoms, and 2 such endings are given, from the lowest in PBEsol up. No edge with partly filled rows or swapped atoms was tried. An edge with more or less N has an energy that depends on the chemical potentials. It's given midway between the limits that the pure elements set at 0 K (with N as N₂ gas), and at each limit, though other compounds may narrow that range. The dipole is the fall in the work function from the flat terrace's, times the face's area for each period of step and the vacuum's permittivity, and is positive with its positive end outward. Each slab was cut from the bulk crystal with a centre of inversion, so that its two faces are alike, and no atom is held. Lengths are in Å, and atoms are listed from the outermost in. Neighbours are those within 2.53 Å as cut. An atom's move and the mean change in its distances to them are from the slab as cut. Its d centre is the mean energy of its filled d states, relative to the Fermi level.", "known_errors": "This method missed our check against 13 measured step energies, some of which are free energies at high temperature. r²SCAN+rVV10's median error was 17% (PBEsol 11%, LDA 14%, RPBE 41%), within our mark of 20%, but only 61% of clearly different pairs came in the right order, where we asked for 80%. Its eight values on Cu, Ag, Pt and Pb were all within 20%, and two on TiN(100) within 31%. On Nb(110) it was five times the measured value, whose surface probably held oxygen. Its dipoles were 28% under the measured one on Cu(111), and 76% under on Pt(111). In PBEsol tests, steps' energies on Cu(111), Cu(100), Ru(0001), Mo(110) and Ir(111) stayed within ±1.5% in slabs 16 to 24 Å thick. Al's were up to 17% higher at 18 Å than at 24 Å with a denser k-mesh and wider smearing, and their dipoles were up to 3.5 times as large, or of the other sign. From 24 to 36 Å, four of Al's then stayed within ±3%, though their dipoles still moved by 10 to 28%. One on Ir(110) varied by ±9% from 18 to 30 Å, one on Pb(100) by ±10% from 18 to 24 Å, and one on Pb(111) by ±13% from 18 to 36 Å. On wide terraces of Cu and Ag, a k-mesh 1.7 times as dense each way moved them by 1 to 3%. Relaxing in each method moved those on Cu, Ru, Mo and TiN(100) by at most 0.5%. None of 13 steps found a lower structure when shaken in a cell twice as long.", "endings": [{"ending": "the first, in which the atom with fewest neighbours is N, with 3, and each period has 0.5 more N atoms than the crystal and its terraces would have", "step_energy_meV_per_period": {"r²SCAN+rVV10": 834, "PBEsol": 1062, "RPBE": 846, "LDA": 1141}, "step_energy_meV_per_ang": {"r²SCAN+rVV10": 278.6, "PBEsol": 356.5, "RPBE": 279.4, "LDA": 385.8}, "agreement": "The methods agree on its sign, and their range is 32% of their mean.", "step_energy_at_the_Ti-rich_limit_meV_per_period": {"r²SCAN+rVV10": 1857, "PBEsol": 2033, "RPBE": 1613, "LDA": 2230}, "step_energy_at_the_N-rich_limit_meV_per_period": {"r²SCAN+rVV10": -189, "PBEsol": 90, "RPBE": 78, "LDA": 52}, "changes_in_PBEsol's_energy_per_period_in_numerical_checks": {"a slab about 13 Å thick in place of 18": "-54 meV (5%)", "a k-mesh about 1.25 times as coarse each way": "-1 meV (0%)", "the two flat slabs of the nearest thicknesses in place of the line through all": "+19 meV (2%)"}, "trial_with_spin": "In r²SCAN+rVV10, on the relaxation's k-mesh and begun with 1 μB on each transition-metal atom, the thinner slab kept no moment over 0.05 μB.", "vicinal_face's_surface_energy_J_per_m2": {"r²SCAN+rVV10": 2.186, "PBEsol": 2.02, "RPBE": 1.438, "LDA": 2.258}, "vicinal_face's_work_function_eV": {"r²SCAN+rVV10": 3.62, "PBEsol": 3.71, "RPBE": 3.51, "LDA": 3.99}, "step_dipole_debye_per_period": {"r²SCAN+rVV10": -0.613, "PBEsol": -0.6, "RPBE": -0.633, "LDA": -0.584}, "change_in_PBEsol's_dipole_on_the_thinner_slab": "-0.005 debye (1%)", "in_PBEsol": {"missing_neighbours_per_period_beyond_the_terraces'": 2.0, "fall_in_the_step's_energy_by_relaxation_meV_per_period": 686, "slab": {"face": "(7 -1 1)", "atoms": {"N": 30, "Ti": 29}, "thickness_in_the_terrace's_layers": 8.3, "cell_ang": [[2.978, 0.0, 0.0], [1.489, 10.632, 0.0], [0.0, 0.0, 29.1]], "upper_face's_atoms_that_lack_neighbours": ["N at 2.98 10.14 22.98; 3 neighbours; moved by +0.00 -0.28 -0.12; bonds -8.4%", "Ti at 1.49 8.95 22.68; 5 neighbours; moved by +0.00 -0.02 -0.12; bonds -3.7%; d centre -3.68 eV", "N at 2.98 7.40 22.51; 5 neighbours; moved by +0.00 -0.11 +0.00; bonds +0.9%", "Ti at 1.49 6.03 22.07; 5 neighbours; moved by +0.00 -0.02 -0.15; bonds -2.1%; d centre -3.69 eV", "N at 2.98 4.57 21.95; 5 neighbours; moved by +0.00 -0.02 +0.03; bonds +0.0%", "Ti at 1.49 3.17 21.49; 5 neighbours; moved by +0.00 +0.05 -0.13; bonds -1.9%; d centre -3.62 eV", "N at 2.98 1.72 21.36; 5 neighbours; moved by +0.00 +0.05 +0.03; bonds -0.7%"]}}}, {"ending": "the second, in which the atom with fewest neighbours is Ti, with 3, and each period has 0.5 fewer N atoms than the crystal and its terraces would have", "step_energy_meV_per_period": {"r²SCAN+rVV10": 1471, "PBEsol": 1373, "RPBE": 1181, "LDA": 1465}, "step_energy_meV_per_ang": {"r²SCAN+rVV10": 491.2, "PBEsol": 461.0, "RPBE": 390.3, "LDA": 495.6}, "agreement": "The methods agree on its sign, and their range is 21% of their mean.", "step_energy_at_the_Ti-rich_limit_meV_per_period": {"r²SCAN+rVV10": 448, "PBEsol": 401, "RPBE": 414, "LDA": 376}, "step_energy_at_the_N-rich_limit_meV_per_period": {"r²SCAN+rVV10": 2494, "PBEsol": 2344, "RPBE": 1949, "LDA": 2554}, "changes_in_PBEsol's_energy_per_period_in_numerical_checks": {"a slab about 13 Å thick in place of 18": "-28 meV (2%)", "a k-mesh about 1.25 times as coarse each way": "-2 meV (0%)", "the two flat slabs of the nearest thicknesses in place of the line through all": "+19 meV (1%)"}, "trial_with_spin": "In r²SCAN+rVV10, on the relaxation's k-mesh and begun with 1 μB on each transition-metal atom, the thinner slab kept up to 0.47 μB on an atom, and changed in energy by -36 meV for each period of step, with its terrace and all that lies beneath.", "vicinal_face's_surface_energy_J_per_m2": {"r²SCAN+rVV10": 2.505, "PBEsol": 2.177, "RPBE": 1.603, "LDA": 2.424}, "vicinal_face's_work_function_eV": {"r²SCAN+rVV10": 3.23, "PBEsol": 3.21, "RPBE": 3.04, "LDA": 3.45}, "step_dipole_debye_per_period": {"r²SCAN+rVV10": -0.278, "PBEsol": -0.18, "RPBE": -0.22, "LDA": -0.132}, "change_in_PBEsol's_dipole_on_the_thinner_slab": "-0.006 debye (3%)", "in_PBEsol": {"missing_neighbours_per_period_beyond_the_terraces'": 2.0, "fall_in_the_step's_energy_by_relaxation_meV_per_period": 249, "slab": {"face": "(7 -1 1)", "atoms": {"Ti": 30, "N": 29}, "thickness_in_the_terrace's_layers": 8.6, "cell_ang": [[2.978, 0.0, 0.0], [1.489, 10.632, 0.0], [0.0, 0.0, 29.1]], "upper_face's_atoms_that_lack_neighbours": ["Ti at 1.49 10.23 22.93; 3 neighbours; moved by +0.00 -0.20 -0.17; bonds -6.3%; d centre -2.84 eV", "N at 2.98 8.91 22.86; 5 neighbours; moved by +0.00 -0.05 +0.06; bonds -0.8%", "Ti at 1.49 7.47 22.36; 5 neighbours; moved by +0.00 -0.03 -0.15; bonds -1.2%; d centre -3.43 eV", "N at 2.98 6.03 22.24; 5 neighbours; moved by +0.00 -0.02 +0.03; bonds -0.1%", "Ti at 1.49 4.63 21.79; 5 neighbours; moved by +0.00 +0.05 -0.13; bonds -1.7%; d centre -3.60 eV", "N at 2.98 3.17 21.69; 5 neighbours; moved by +0.00 +0.04 +0.06; bonds -0.3%", "Ti at 1.49 1.79 21.32; 5 neighbours; moved by +0.00 +0.12 -0.01; bonds -0.2%; d centre -3.31 eV"]}}}], "terrace's_surface_energy_J_per_m2": {"r²SCAN+rVV10": 1.805, "PBEsol": 1.512, "RPBE": 1.045, "LDA": 1.706}, "terrace's_work_function_eV": {"r²SCAN+rVV10": 2.9, "PBEsol": 2.99, "RPBE": 2.78, "LDA": 3.29}, "crystal's_formation_energy_eV_per_formula_unit": {"r²SCAN+rVV10": -4.09, "PBEsol": -3.89, "RPBE": -3.07, "LDA": -4.36}, "bulk_lattices_ang": {"r²SCAN+rVV10": {"a": 4.235}, "PBEsol": {"a": 4.211}, "RPBE": {"a": 4.28}, "LDA": {"a": 4.181}}, "doubts": ["Some of these results are doubtful; see the notes after them."], "notes_on_the_results": {"doubts": ["Of the second ending: The single points leave forces of up to 0.37 eV/Å in r²SCAN+rVV10, so relaxing further in that method would change the energy more than usual. In r²SCAN+rVV10, spin lowers the thinner slab by 36 meV for each period of step, so that method's values, which are without spin, aren't of its lowest state. The other methods weren't tried with spin."]}, "run_times": ["r²SCAN+rVV10 fit of a bulk lattice, in VASP, 2 runs (2 atoms): 189 to 1,588 s each on 16 vCPUs (AMD EPYC).", "PBEsol fit of a bulk lattice, in VASP, 2 runs (2 atoms): 48 to 453 s each on 16 vCPUs (AMD EPYC).", "RPBE fit of a bulk lattice, in VASP, 2 runs (2 atoms): 60 to 341 s each on 16 vCPUs (AMD EPYC).", "LDA fit of a bulk lattice, in VASP, 2 runs (2 atoms): 68 to 409 s each on 16 vCPUs (AMD EPYC).", "PBEsol relaxation of a slab, in VASP, 4 runs (43 to 59 atoms): 786 to 1,837 s each on 32 vCPUs (AMD EPYC).", "r²SCAN+rVV10 single point of a slab, in VASP, 5 runs (43 to 59 atoms): 408 to 4,873 s each on 32 vCPUs (AMD EPYC, Intel Xeon).", "PBEsol relaxation of a slab, in VASP, 9 runs (8 to 24 atoms): 217 to 1,966 s each on 16 vCPUs (AMD EPYC).", "r²SCAN+rVV10 single point of a slab, in VASP, 9 runs (8 to 24 atoms): 535 to 3,636 s each on 16 vCPUs (AMD EPYC).", "r²SCAN+rVV10 fit of a bond length, in VASP (2 atoms): 509 s on 16 vCPUs (AMD EPYC).", "PBEsol single point of a slab, in VASP, 6 runs (43 to 59 atoms): 1,090 to 2,519 s each on 32 vCPUs (AMD EPYC, Intel Xeon).", "PBEsol single point of a slab, in VASP, 9 runs (8 to 24 atoms): 178 to 1,937 s each on 16 vCPUs (AMD EPYC).", "PBEsol fit of a bond length, in VASP (2 atoms): 61 s on 16 vCPUs (AMD EPYC).", "RPBE single point of a slab, in VASP, 2 runs (59 atoms): 2,569 to 3,278 s each on 32 vCPUs (AMD EPYC).", "RPBE single point of a slab, in VASP, 9 runs (8 to 24 atoms): 150 to 1,679 s each on 16 vCPUs (AMD EPYC, Intel Xeon).", "RPBE fit of a bond length, in VASP (2 atoms): 78 s on 16 vCPUs (AMD EPYC).", "LDA single point of a slab, in VASP, 2 runs (59 atoms): 2,304 to 2,879 s each on 32 vCPUs (AMD EPYC).", "LDA single point of a slab, in VASP, 9 runs (8 to 24 atoms): 160 to 1,466 s each on 16 vCPUs (AMD EPYC, Intel Xeon).", "LDA fit of a bond length, in VASP (2 atoms): 56 s on 16 vCPUs (AMD EPYC)."]}